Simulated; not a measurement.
{"formula": "FrSnBr3", "space_group": "Pm-3m", "property": "refractive index and optical absorption", "method": {"name": "r²SCAN+rVV10 by independent particles, moved to HSE06's gap, without excitons, local fields, phonons or spin–orbit coupling", "program": "dft", "known_error": "In our tests on 54 crystals with direct gaps over 1.2 eV, it missed the refractive index measured below the gap by 3% on average, while Abbe numbers were about a quarter too high, and absorption near the edge was often only half the measured."}, "notes": ["The onsets share the error of HSE06's gap. In our tests on 31 oxides and halides of Zn, Cd, Ga, In, Ge, Sn or Sb, HSE06's gap was nearly always narrower than the measured one, by 0.55 eV on average.", "If this is a halide perovskite, its gap with the coupling is far too narrow: in our tests by 0.5 eV with germanium, and in static cubic cells by 1.1 to 2.1 with tin and 1.5 with lead.", "The remaining notes are on the crystal's structure and ground state.", "Nearly all the compounds of Fr from which the hull is built are copies of like elements' compounds, so a missing competing phase is likelier than usual.", "The ground state's two gaps alone don't show whether spin–orbit coupling has inverted the bands.", "With spin–orbit coupling a gap in r²SCAN+rVV10 is usually too narrow, unless the bands are inverted, so it needn't be nearer the real one than the gap without."], "caution": "Some of these results are doubtful; see the notes after them.", "structure": {"cell": {"a": 5.784}, "sites": [["Fr", "1a", 0, 0, 0], ["Sn", "1b", 0.5, 0.5, 0.5], ["Br", "3c", 0, 0.5, 0.5]], "relaxed_in": "r²SCAN+rVV10", "starting_structure": "a guess, made by putting other elements into another crystal's structure, with its cell estimated from like compounds, by learned potentials and a fit to DFT's volumes"}, "values": {"refractive_index_at_long_wavelengths": 2.55, "electronic_permittivity": 6.52, "refractive_index_at_589_nm": 2.71, "abbe_number": null, "onset_of_direct_absorption_at_1_per_μm_eV": 0.76, "onset_above_band_gap_eV": 0.04, "onset_of_direct_absorption_at_10_per_μm_eV": 1.88, "direct_absorption_at_589_nm_per_μm": 13, "efficiency_of_an_ideal_solar_cell_0.5_μm_thick_by_direct_absorption_percent": 22.9}, "ground_state": {"method": "r²SCAN+rVV10", "program": "dft", "energy_above_hull_meV_per_atom": 0, "magnetic_order": "none"}, "notes_on_the_results": {"notes": ["Every transition is moved up by 0.24 eV, which makes the least direct gap 0.72 eV, as in HSE06. That is also its band gap.", "The transition across r²SCAN+rVV10's least direct gap, at R, is allowed: its Kane energy 2|p|²/m is 10.50 eV, as a mean over polarisations. That is summed over the 3 transitions within about 0.03 eV of the lowest.", "Up to 8 eV, the mean ε₂, smoothed by 0.1 eV, has peaks of 5.3 at 2.5 eV and 3.3 at 5.2 eV.", "Light of 589 nm lies above the direct gap, so the index there is the real part of a complex one, which we haven't tested and which can change fast with the wavelength. The index doesn't rise from 656 nm to 486, where it is 2.68 and 2.45, so it has no Abbe number.", "Sunlight (AM1.5G) offers 59.6 mA/cm² above the band gap of 0.72 eV, of which a film 500 nm thick on a mirror, with no reflection at its front, absorbs 56.4. With only the radiative loss of a perfect absorber with that gap, a film's efficiency would be 22.9%.", "Where absorption is strong near so narrow a direct gap, a small error in that gap changes the index greatly, even at long wavelengths. So the index, the permittivity and any birefringence may be far off.", "Spin–orbit coupling, which is left out, narrows the least direct gap by 0.38 eV, and may move the onsets by as much. A solar cell's efficiency could be far from this one.", "The remaining notes are on the crystal's structure and ground state.", "In r²SCAN+rVV10, a gap as narrow as this crystal's is often half the real one, or less."]}, "run_times": {"this_property": ["HSE06 single point with band energies (5 atoms, 5×5×5 k-mesh, bands at 1 k-point): 10 s on 16 vCPUs (Intel Xeon).", "r²SCAN+rVV10 single point with independent-particle optics, 2 runs (5 atoms, 256 k-points): 15 s (1 k-point for the optics, 8 empty bands) and 69 s (34 empty bands, k·p interpolation between the k-points) on 4 vCPUs (Intel Xeon).", "Together these used 8.3 vCPU-minutes."]}}